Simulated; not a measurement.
{"formula": "BaLa2Sc2O7", "space_group": "P4_2/mnm", "property": "point defect", "of": {"defect": "Mg on Sc's site"}, "method": {"name": "r²SCAN supercell at one k-point, searched from several starting structures in PBEsol, corrected for its size, and set against HSE06's band edges", "program": "VASP 6.6.1, with our DFT code for the band edges and the permittivity, and pydefect 0.10.1 for the correction", "known_error": "Twenty-four acceptors' levels were 0.26 eV from measured ones on average, and mostly too deep; formation energies were 0.5 eV off for Schottky and Frenkel pairs, nearly all in halides, and a like calculation of neutral oxygen vacancies was 0.8 eV off."}, "notes": ["Only the nearest neighbours are listed, so longer bonds may be left out.", "The remaining notes are on the crystal's structure and ground state.", "The gap in r²SCAN is typically 20 to 30% too narrow, by our tests."], "caution": "Some of these results are doubtful; see the notes after them.", "values": {"stable_charges": null, "transition_levels": null, "formation_energy_with_fermi_level_at_valence_band_top_eV": null, "formation_energy_with_fermi_level_in_mid_gap_eV": null}, "structure": {"cell": {"a": 5.824, "c": 20.663}, "sites": [["Ba", "4f", 0.2418, 0.2418, 0], ["La", "8j", 0.23, 0.23, 0.1836], ["Sc", "8j", 0.2443, 0.2443, 0.4007], ["O", "4e", 0, 0, 0.0942], ["O", "4e", 0, 0, 0.376], ["O", "4g", 0.2813, 0.7187, 0], ["O", "8h", 0, 0.5, 0.11], ["O", "8j", 0.305, 0.305, 0.2921]], "relaxed_in": "r²SCAN", "starting_structure": "a calculated one from the Materials Project"}, "ground_state": {"method": "r²SCAN", "program": "our DFT code", "energy_above_hull_meV_per_atom": 0, "magnetic_order": "none"}, "notes_on_the_results": {"notes": ["Charges from +3 to −1 were calculated, in a supercell of 192 atoms whose images lie 11.6 Å apart. There, at one mean-value k-point, away from Γ, VASP relaxed 15 defect structures with PBEsol, and then, with r²SCAN, the best at each charge that the defect held. A relaxation stops, often at its first step in the second functional, once it is predicted to gain under 4 meV more in the first or 8 meV in the second, and that gain is counted. One that runs out of steps may have up to 50 meV left. The size correction (after Kumagai and Oba) uses a static permittivity of 25.", "The band edges are HSE06's, by our DFT code, 5.3 eV apart. Aligned by the mean electrostatic potential, HSE06's valence-band top lies 0.69 eV below r²SCAN's, and its conduction-band bottom 0.38 eV above r²SCAN's, whose gap is 4.26 eV with the supercell's settings. Unless it is said below, a deep level stays put while those edges move, so its depth changes by that edge's shift.", "The defect's levels aren't settled, since at a charge of −1 a run didn't finish or didn't settle.", "The study goes on without counting those runs of the defect, so none of the numbers below is settled. As the Fermi level rises through the gap, the defect's charge goes from +2 to 0, then −1. (+2/0) isn't settled: it comes out 0.42 eV above the valence-band top and 4.91 eV below the conduction-band bottom, but would move towards the trapped hole's level by as much as that one is too deep, divided by its change of charge. The crossing (+2/−1) doesn't depend on that, and lies 0.59 eV above the valence-band top. (0/−1) lies 0.93 eV above the valence-band top and 4.40 eV below the conduction-band bottom: its hole traps itself on a single O (one with 4 Ba, 1 Mg and 1 Sc neighbours). That comes from the closed shell's own orbital, counted from the band edge, which avoids the self-interaction that spreads such a carrier. This level moves with that edge, so HSE06's shift is no part of its depth.", "At a charge of −1, it has 6 O at 2.06 to 2.34 Å, where Sc had 6 O at 2.06 to 2.30 Å. At a charge of +2, with one unpaired electron and 53% of the atoms' spin on two O, it has 6 O at 1.95 to 2.14 Å, where Sc had 6 O at 2.06 to 2.30 Å, and lies 0.4 Å off the site, and one O atom has moved 1.1 Å off its site, and two O have formed a bond of 1.51 Å. At a charge of 0 the defect has the trapped hole. 75% of its orbital is on one O. The O's bond to Sc, of 2.02 Å, lengthens by 0.22 Å, its bond to Mg, of 2.10 Å, lengthens by 0.06 Å, and its 4 bonds to Ba, of 2.74 to 2.98 Å, lengthen by between 0.04 and 0.10 Å.", "Formation energy, not settled: −0.67 eV with the Fermi level in mid-gap (0.23 eV at the valence-band top and −3.33 eV at the conduction-band bottom), under the conditions of growth that favour the defect most, with chemical potentials, counted from the elements at 0 K, of −4.85 eV for Mg and −8.48 eV for Sc, in equilibrium with O₂ gas at 1000 K and 1 bar, solid MgO from the Materials Project and solid BaLa₂O₄ from the Materials Project. Where the energy is below zero, the defect would form until it had moved the Fermi level.", "At a charge of 0 the defect can capture an electron from the conduction-band bottom, which frees 4.40 eV. Its luminescence isn't settled, since its levels aren't, so these numbers are only for information. The atoms then move, by 2.6 amu^½ Å in mass-weighted distance, and give 1.06 eV to phonons, so the emission peaks at 3.35 eV. Of that relaxation, 0.21 eV is the correction for the cell's size, mostly for the ions' polarisation beyond it. The motion and its forces are only those within the cell. By the forces that set off that motion, the phonons' mean energy is 52 meV, and so the Huang–Rhys factor is 20. That makes the band 0.55 eV wide at half its height in the cold, and 0.63 eV at 300 K. The two states' parabolas cross 2.6 eV up, which is the classical barrier to capture without light. Any error in HSE06's gap passes into these energies.", "At a charge of −1 at least one starting structure didn't settle, or rearranged the whole cell, and is left out. Much of the conduction-band bottom lies on La, whose 4f levels r²SCAN misplaces, so the defect's levels are less sure than usual."]}, "run_times": {"this_property": ["Our DFT code, r²SCAN single point (48 atoms, 16 k-points): 43 s on 4 vCPUs (Intel Xeon).", "Our DFT code, HSE06 single point with band energies (48 atoms, 16 k-points, bands at 2 k-points): 7.2 min on 32 vCPUs (Intel Xeon).", "Our DFT code, r²SCAN single point with band energies (48 atoms, 36 k-points, bands at 4 k-points): 24 s on 16 vCPUs (Intel Xeon).", "Our DFT code, r²SCAN DFPT Γ-point phonons, permittivity and Born charges with their ground state (48 atoms, 16 k-points, 16-point k-mesh for the field's response in a reduced basis): 25 min on 16 vCPUs (AMD EPYC).", "pydefect, finite-size charge corrections, 22 runs: 2 to 22 s each on 4 vCPUs, summing to 1.9 min.", "Its runs, timed or not, include those on the perfect crystal, and any on an element, but not those behind its hull of competing phases."]}}